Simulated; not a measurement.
{"formula": "Rb4SiSe4", "space_group": "P4_2/nmc", "property": "spin–orbit splittings at the band edges", "method": {"name": "r²SCAN with spin–orbit coupling", "program": "dft", "known_error": "In our tests on 11 semiconductors with no atom heavier than tellurium, r²SCAN's split-off energies were typically 5% under the measured ones (in Carrier and Wei, arXiv:cond-mat/0403409), while its gaps are usually too narrow, and its spin splittings have had only one test against measurement (Sakano et al., arXiv:1205.3005)."}, "notes": ["The bands, and so the gap, were made self-consistent with spin–orbit coupling, with no atom moved.", "The crystal has an inversion, which with time reversal keeps every level twofold, so no band's spins are split.", "The remaining notes are on the crystal's structure and ground state.", "The gap in r²SCAN+rVV10 is typically 20 to 30% too narrow, by our tests."], "caution": "Some of these results are doubtful; see the notes after them.", "structure": {"origin_choice": 2, "cell": {"a": 9.406, "c": 7.09}, "sites": [["Rb", "8g", 0.25, 0.026, 0.5916], ["Si", "2a", 0.75, 0.25, 0.75], ["Se", "8g", 0.25, 0.5465, 0.0725]], "relaxed_in": "r²SCAN+rVV10", "starting_structure": "a calculated one from the Alexandria database"}, "values": {"r²SCAN_gap_without_the_coupling_eV": 2.69, "r²SCAN_gap_with_the_coupling_eV": 2.63, "valence_top_at": "Γ", "conduction_bottom_at": "Γ", "valence_spin_splitting_meV": 0, "valence_spin_splitting_coefficient_α_eV_Å": 0, "conduction_spin_splitting_meV": 0, "conduction_spin_splitting_coefficient_α_eV_Å": 0}, "ground_state": {"method": "r²SCAN+rVV10", "program": "dft", "energy_above_hull_meV_per_atom": 20, "magnetic_order": "none"}, "notes_on_the_results": {"notes": ["Without the coupling, the valence edge at Γ has three levels within 31 meV. With it, the second pair of levels there lies 21 meV lower than the first, and the third 139 meV lower. The closest fit to one threefold level has a split-off energy of 126 meV. That doesn't count as a value, since without the coupling another level lies only 74 meV beyond them, and may be among those pairs.", "Without the coupling, the conduction edge isn't a threefold level that lies clear of the other bands, so it gets no split-off energy.", "The remaining notes are on the crystal's structure and ground state.", "The crystal lies 20 meV per atom above another structure of this formula, one built by analogy with a form of Cs₄SiSe₄, in space group P-43n."]}, "run_times": {"this_property": ["r²SCAN single point, 2 runs (18 atoms): 16 s (16 k-points) and 32 s (72 k-points) on 4 vCPUs (Intel Xeon).", "r²SCAN single point with band energies (18 atoms, 16 k-points, bands at 27 k-points): 12 s on 16 vCPUs (Intel Xeon).", "r²SCAN single point with band energies (18 atoms, 16 k-points, bands at 7 k-points): 22 s on 4 vCPUs (Intel Xeon).", "r²SCAN+SOC single point with band energies (18 atoms, 16 k-points, with a search for the band edges over many further k-points): 40 s on 16 vCPUs (Intel Xeon).", "Together these used 19 vCPU-minutes."]}}